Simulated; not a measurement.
{"formula": "Ra(H2S)(SH)2", "space_group": "Pmc2_1", "property": "relaxed structure and formation energy", "method": {"name": "r²SCAN+rVV10", "program": "dft", "known_error": "On layered crystals in our tests, it missed measured formation enthalpies by 0.08 eV per atom and volumes by 1.9% on average."}, "notes": ["DFT took every step of the relaxation. No distortion of lower symmetry was looked for, except any that an order of spins or orbitals brings, so the crystal may be unstable against one.", "The values with spin–orbit coupling rest on a further run, with no atom moved. All the others leave it out.", "The hull is built from a list of measured and predicted phases of these elements, in the same method. Most of those were relaxed by a learned potential and then loosely by DFT, which in a few left the potential's cell as it was.", "The formation energy leaves out zero-point energy, which matters with so much hydrogen.", "A label such as H1 counts that element's sites, in the structure's order.", "The formation energy is relative to bcc Ra, H₂ molecules and orthorhombic S₈.", "Our list of phases has no other structure of this formula, so none was compared.", "Nearly all the compounds of Ra from which the hull is built are copies of like elements' compounds, so a missing competing phase is likelier than usual.", "Radium has no stable isotope, so this crystal is radioactive.", "The gap in r²SCAN+rVV10 is typically 20 to 30% too narrow, by our tests."], "values": {"formation_energy_eV_per_atom": -0.749, "energy_above_hull_meV_per_atom": 0, "cohesive_energy_eV_per_atom": 3.28, "band_gap_eV": 4.08, "gap_is_direct": true, "least_direct_gap_eV": 4.08, "density_g_per_cm3": 3.41, "volume_Å3_per_atom": 19.85, "magnetic_order": "none", "formation_energy_with_spin_orbit_eV_per_atom": -0.748, "band_gap_with_spin_orbit_eV": 4.02, "least_direct_gap_with_spin_orbit_eV": 4.02, "dimensions_of_bonding": 2, "is_polar": true, "nearest_neighbours_Å": {"H–S": 1.35, "Ra–S": 3.3}, "neighbours": {"Ra": "8 S at 3.30 to 3.44 Å", "H1": "1 S at 1.35 Å, facing 2 S at 3.17 Å (S–H···S 119°, beyond van der Waals contact)", "H2": "1 S at 1.35 Å, facing 1 S at 2.93 Å (S–H···S 178°)", "H3": "1 S at 1.38 Å, facing 1 S at 2.23 Å (S–H···S 171°)", "S1": "2 H at 1.38 Å (92° apart) and 2 Ra at 3.39 and 3.44 Å (Ra–S–Ra 89°)", "S2": "1 H at 1.35 Å and 4 Ra at 3.37 Å", "S3": "1 H at 1.35 Å and 2 Ra at 3.30 Å (Ra–S–Ra 91°)"}, "lowest_mixture_of_other_formulas": [{"formula": "H2S", "space_group": "Pbcm", "share_of_atoms": 0.75, "formation_energy_eV_per_atom": -0.175, "structure_is_from": "the Materials Project"}, {"formula": "RaS", "space_group": "Fm-3m", "share_of_atoms": 0.25, "formation_energy_eV_per_atom": -2.289, "structure_is_by_analogy": true}], "energy_above_that_mixture_meV_per_atom": -45, "lower_form_from_a_second_start": {"space_group": "Pmc2_1", "cell": {"a": 4.692, "b": 9.211, "c": 7.058}, "sites": [["Ra", "2a", 0, 0.177, 0], ["H", "2b", 0.5, 0.1026, 0.4102], ["H", "2b", 0.5, 0.4404, 0.8097], ["H", "4c", 0.2093, 0.3784, 0.5087], ["S", "2a", 0, 0.2732, 0.5047], ["S", "2b", 0.5, 0.0129, 0.26], ["S", "2b", 0.5, 0.4241, 0.9998]]}}, "structure": {"cell": {"a": 4.685, "b": 8.232, "c": 8.234}, "sites": [["Ra", "2a", 0, 0.1479, 0], ["H", "2b", 0.5, 0.182, 0.3544], ["H", "2b", 0.5, 0.4709, 0.8356], ["H", "4c", 0.2118, 0.3669, 0.5645], ["S", "2a", 0, 0.2568, 0.6032], ["S", "2b", 0.5, 0.04, 0.273], ["S", "2b", 0.5, 0.4295, 0.9938]], "relaxed_in": "r²SCAN+rVV10", "before_relaxation": {"source": "a guess, made by putting other elements into another crystal's structure, with its cell estimated from like compounds, by learned potentials and a fit to DFT's volumes", "space_group": "Pmc2_1", "cell": {"a": 4.694, "b": 8.291, "c": 8.483}, "sites": [["Ra", "2a", 0, 0.141, 0], ["H", "2b", 0.5, 0.1734, 0.3535], ["H", "2b", 0.5, 0.4537, 0.8372], ["H", "4c", 0.2099, 0.3791, 0.5722], ["S", "2a", 0, 0.2714, 0.6117], ["S", "2b", 0.5, 0.0341, 0.272], ["S", "2b", 0.5, 0.4134, 0.9905]]}}, "notes_on_the_results": {"notes": ["Through its 8 S, Ra shares faces with 4 Ra, and corners with 4 Ra.", "The strongest bonds, judged by their lengths, form layers, and the shortest contact between those is H–S at 2.23 Å. Between atoms other than H it is S–S at 3.60 Å.", "Started from a learned potential's guess instead, DFT relaxes the crystal into another form, with space group Pmc2_1 and 19.07 Å³ per atom, which is 4 meV per atom lower.", "Neighbours in that form: Ra has 8 S at 3.27 to 3.67 Å [1 more S at 4.15 Å]. H1 and H2 have 1 S at 1.34 to 1.35 Å, and face 1 S at 2.52 to 2.69 Å (S–H···S 119 to 157°). H3 has 1 S at 1.38 Å, and faces 1 S at 2.27 Å (S–H···S 171°). S1 has 2 H at 1.38 Å (91° apart) and 2 Ra at 3.61 and 3.67 Å (Ra–S–Ra 152°). S2 has 1 H at 1.34 Å and 4 Ra (2 at 3.34 and 2 at 3.38 Å). S3 has 1 H at 1.35 Å and 2 Ra at 3.27 Å (Ra–S–Ra 92°).", "In that form the strongest bonds, judged by their lengths, form layers, and the shortest contact between those is H–S at 2.27 Å. Between atoms other than H it is S–S at 3.64 Å.", "The other values and the later notes are of the crystal, and not of that form.", "The relaxed crystal is itself among the listed phases, one built by analogy with a form of BaH₄S₃.", "No moments survive from a start with parallel spins.", "The band gap is direct, at Γ."]}, "run_times": {"relaxation_and_ground_state": ["The learned potential PET-MAD, first guess at the structure, which DFT may not use (16 atoms): 17 s on 4 vCPUs (AMD EPYC).", "r²SCAN+rVV10 single point, 3 runs (16 atoms): from 30 s (24 k-points) to 1.9 min (45 k-points, spin-polarised) on 4 vCPUs (Intel Xeon), summing to 3.8 min.", "r²SCAN+rVV10 relaxation, 4 runs (16 atoms): from 25 s (120 k-points, 2 steps) to 2.2 min (45 k-points, 14 steps) on 16 vCPUs (Intel Xeon), summing to 5.2 min.", "r²SCAN+rVV10 relaxation, 2 runs (16 atoms, 24 k-points): 2.6 min (3 steps) and 4.6 min (7 steps) on 4 vCPUs (Intel Xeon).", "r²SCAN+rVV10 single point with band energies (16 atoms, 45 k-points, bands at 55 k-points): 19 s on 16 vCPUs (Intel Xeon).", "r²SCAN+rVV10 single point with band energies (16 atoms, 45 k-points, bands at 4 k-points): 69 s on 4 vCPUs (Intel Xeon).", "r²SCAN+rVV10+SOC single point with band energies (16 atoms, 24 k-points, bands at 12 k-points): 26 s on 16 vCPUs (AMD EPYC).", "Together these used 2.4 vCPU-hours."]}}